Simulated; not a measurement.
{"formula": "LaY7", "space_group": "Fm-3m", "property": "plasma frequency and Fermi velocity", "method": {"name": "r²SCAN", "program": "The DFT code and BoltzTraP2 26.3.1", "known_error": "In our tests on 28 metals, its plasma frequencies missed the measured ones by 13% in the median and were mostly too high, most of all in the magnets Fe and FeSn, at 1.7 and 2.6 times the measured."}, "notes": ["BoltzTraP2 interpolated the bands from 275 irreducible k-points. The sums over the Fermi surface are at 300 K, without spin–orbit coupling, averaged over magnetic domains. The plasma frequency is Drude's, unscreened. All electrons are taken to have one mean free path λ, which isn't calculated. Correlations that make electrons heavier are left out.", "These are the figures of the magnetic order that is given, and can change much with that order."], "caution": "The crystal's structure or ground state is in some doubt; see the notes after the results.", "structure": {"cell": {"a": 10.29}, "sites": [["La", "4a", 0, 0, 0], ["Y", "4b", 0.5, 0.5, 0.5], ["Y", "24d", 0, 0.25, 0.25]], "relaxed_in": "r²SCAN", "starting_structure": "a calculated one from the Alexandria database"}, "values": {"plasma_frequency_eV": 2.17, "rms_fermi_velocity_1e5_m_per_s": 2.12, "resistivity_times_mean_free_path_1e-16_ohm_m2": 24.7}, "ground_state": {"method": "r²SCAN", "program": "dft", "energy_above_hull_meV_per_atom": 70, "magnetic_order": "antiferromagnetic"}, "notes_on_the_results": {"notes": ["On their own k-mesh, these sums have 1.37 states per eV and atom at the Fermi level.", "The remaining notes are on the crystal's structure and ground state.", "Only some starts reach its moments, and DFT often gives such a metal moments that the real one lacks, so this one's may not be real.", "In its magnetic order, a distortion strains the crystal by up to 0.8%, which is averaged out in the structure that is given."]}, "run_times": {"this_property": ["r²SCAN single point with band energies, 7 runs (16 atoms, 245 k-points, spin-polarised): from 59 s (bands at 24 k-points) to 2.2 min (bands at 320 k-points) on 16 vCPUs (AMD EPYC), summing to 11 min.", "BoltzTraP2, band interpolation and Boltzmann transport, 4 runs (16 atoms): from 4 s (38 bands, 24 irreducible k-points) to 8 s (38 bands, 275 irreducible k-points) on 4 vCPUs (AMD EPYC), summing to 20 s.", "Together these used 3.1 vCPU-hours."]}}